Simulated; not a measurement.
{"formula": "Cu3Nb2O8", "space_group": "P-1", "property": "barrier to an ion's migration", "of": {"ion": "Cu", "charge": 2, "mechanism": "vacancy", "path": "the easiest that leads in all three directions"}, "method": {"name": "r²SCAN in a supercell, on paths from nudged elastic bands in the learned potential PET-OMat", "program": "The DFT code, with UPET 0.3.1 and ASE 3.30 for the paths", "known_error": "For doubly charged ions in magnets we have compared only two barriers with measurements, and r²SCAN+U was within the measured range for Co in CoO, and 0.4 eV above it for Ni in NiO, where half of that came from a saddle that ended in a higher electronic state."}, "notes": ["The barrier is the least energy, above the lowest form of one isolated vacancy, at which the hops that were found join into one network in three directions. The energy to make the vacancy, its binding to other defects, and zero-point motion are left out.", "The supercell has 78 atoms and repeats every 9.0 Å, with the crystal's lattice held. The vacancy is made by removing Cu²⁺, against a uniform background charge, so no polaron goes with it.", "The potential's own figures and the size corrections come from structures that the learned potential PET-OMat relaxed and DFT didn't. The potential was trained on PBE, and has no notion of charge.", "Each energy has its own size correction, for the strain between the defect and its periodic copies, which the potential finds in a cell of 312 atoms. By a sum over point charges, the charge's interaction with its copies makes the barrier too high by about 0.7 eV divided by the static permittivity, which wasn't calculated.", "An element's sites are numbered in the order in which the structure lists them.", "The search follows a limited number of forms and hops, and can miss a lower path.", "Fixed settings of the search for hops, unless a run says otherwise: BFGS relaxes the defect's forms to 0.015 eV/Å or for 150 steps, whichever comes first. Each hop is first relaxed halfway along, in up to 5 of the roomiest ways past the atoms in between. Only hops that may bear on a barrier, and a few more, get a band, by one of those ways. Another way gets one only if its middle lies below that band's top, so a lower way can be missed. A band starts with 5 to 9 images between its ends, and has springs of 1 eV/Å² and the improved tangent. FIRE moves it to 0.3 eV/Å or for 25 steps, and then, with its top image climbing and looser limits for the others, to 0.04 eV/Å or for 80 steps. A band that passes a resting place is split there. A top image that hasn't settled is then moved on its own, by BFGS. A hop is given up if its ends relax to other places, if over 0.12 eV/Å is left on its top image, or if an atom jumps over 2.2 Å between images. In a larger cell BFGS relaxes each form and saddle to 0.01 eV/Å or for 110 steps, with a saddle kept from moving along its unstable mode, or along its band if none is found. It counts as lost there if its fastest atom's distance to one of its 4 nearest neighbours changes by over 0.3 Å. Any band still running 120 minutes into the search is stopped, and so is any relaxation at 180 minutes.", "Fixed settings of the denser bands in PET-OMat: up to 12 hops that still have no saddle, and may decide the easiest path or the barrier that was asked for, get such bands from two starts, and keep the lower. Those have 7 to 35 images between their ends, whatever number the run has set, and springs of 5 eV/Å². FIRE moves them whole for up to 250 steps, and only then do their top images climb, by BFGS. They are given up 220 minutes into the search, and in this potential the search's other two limits on time are 180 minutes longer than usual.", "Fixed settings of DFT's correction of a hop: it takes up to 10 quasi-Newton steps, which start from the potential's force constants and move no atom over 0.2 Å. They end once the next is predicted to change the energy by under 0.02 eV, or 0.06 after the last that is allowed, and that change is added. A saddle whose first forces reach 0.15 eV/Å (rms) is also tested by a step off it, if any step is left.", "The remaining notes are on the crystal's structure and ground state.", "r²SCAN can choose the wrong magnetic order, or give one to a crystal that really has none."], "caution": "Some of these results are doubtful; see the notes after them.", "values": {"barrier_in_all_three_directions_eV": 1.26, "hops_calculated_in_DFT": [{"between": "Cu2 and Cu1", "length_Å": 3.15, "saddle_above_the_lowest_form_eV": 1.19}, {"between": "Cu2 and Cu1", "length_Å": 4.53, "saddle_above_the_lowest_form_eV": 1.26}, {"between": "Cu2 and Cu2", "length_Å": 4.91, "saddle_above_the_lowest_form_eV": 1.5}], "energy_above_the_lowest_form_eV": {"Cu2": 0.0, "the split form on Cu2/Cu2": 0.07}, "neighbours_of_the_moving_ion": {"at_the_limiting_saddle": "4 O at 1.92 to 2.02 Å, 1 more O at 2.87 Å and 3 Nb at 2.87 to 3.22 Å", "nearest_other_atom_there": "Cu at 3.06 Å", "nearest_O_there_had_they_not_moved": "1.72 to 2.35 Å", "nearest_O_when_it_is_on_its_lattice_site": "4 at 1.91 to 1.94 Å"}, "size_correction_in_the_barrier_eV": -0.11, "by_the_learned_potential_alone": {"barrier_in_all_three_directions_eV": 1.08, "energies_along_the_limiting_hop_without_size_correction_eV": [0.0, 0.25, 0.86, 1.02, 1.05, 1.04, 1.1, 1.13, 1.19, 1.0, 0.71], "limiting_hop_bows_by_Å": 0.4}}, "structure": {"cell": {"a": 5.185, "b": 5.467, "c": 6.037, "alpha": 73.08, "beta": 82.57, "gamma": 66.14}, "sites": [["Cu", "1a", 0, 0, 0], ["Cu", "2i", 0.4613, 0.0685, 0.24], ["Nb", "2i", 0.2202, 0.542, 0.6538], ["O", "2i", 0.1711, 0.3112, 0.4008], ["O", "2i", 0.2384, 0.2021, 0.8987], ["O", "2i", 0.2655, 0.7448, 0.833], ["O", "2i", 0.3621, 0.7379, 0.3689]], "relaxed_in": "r²SCAN", "starting_structure": "a calculated one from the Materials Project"}, "ground_state": {"method": "r²SCAN", "program": "dft", "energy_above_hull_meV_per_atom": 28, "magnetic_order": "antiferromagnetic"}, "notes_on_the_results": {"notes": ["As the potential relaxes it, without DFT, the vacancy is lowest at Cu2. It is 0.09 eV higher when split, with one Cu between two empty sites, Cu2 and Cu2, that lie 3.05 Å apart (that Cu has 4 O at 1.87 to 1.99 Å); and 0.66 eV higher at Cu1.", "The path also needs 2 other kinds of hop, with lower saddles, which this calculation left to the potential.", "The supercell's net moment is 1.0 μB with the vacancy at rest, and 1.0 at the saddle, where the moving Cu has 0.6. Each was started from one pattern of spins, and other states of the spins or orbitals, which weren't searched, could shift the barrier. Hops that differ only in the spins of their two sites count as one, so another of them may be lower.", "On the potential's vacancy and saddle, r²SCAN found forces of 0.32 eV/Å (rms). Relaxing them in r²SCAN moved atoms by up to 0.28 Å. That took 2 steps for the vacancy and 10 steps for the saddle.", "Of 32 candidate hops, the potential has a finished band for 19. With no correction for the cell's size, it has the limiting hop's top at 1.19 eV. The lowest hops that this calculation left to the potential are one from Cu2 to the split form on Cu2/Cu2, of 1.51 Å, with its top at 0.37 eV; one from the split form on Cu2/Cu2 to the split form on Cu2/Cu2, in which 3 atoms move, but not in step, by 3.14, 1.53 and 1.51 Å, at 0.78 eV; one from Cu2 to Cu2, of 3.14 Å, at 0.78 eV. Those with no finished band include one from Cu2 to the split form on Cu2/Cu2, in which 2 atoms move, by 5.82 and 1.51 Å, whose roughly relaxed middle lies at 1.59 eV.", "The easiest path, which crosses the crystal along c, takes 0.80 eV, by a calculation that rests partly on structures which only the potential relaxed.", "For such a defect a potential can be much farther from DFT than for a simple ion in a salt. To the potential this lattice is squeezed, with a mean pressure of 5.3 GPa, which can shift its own values. PET-OMat takes no spins as input, and learned mostly from parallel ones.", "In the supercell the potential has 0.78 eV for the saddle that limits its own easiest path, and on the same structures, with no atom moved, a second potential, MACE-MPA-0, has 0.64 eV.", "The remaining notes are on the crystal's structure and ground state.", "Without a U, the gap in r²SCAN of a compound with moments on an open d shell can be several times too narrow."]}, "run_times": {"this_property": ["The learned potential PET-OMat, relaxations and nudged elastic bands for a vacancy's hops, then single points of the smaller cell in MACE-MPA-0 (77 atoms, at least 19 paths, minima and saddles relaxed again with 311 atoms): 52 min on 16 vCPUs (AMD EPYC).", "The learned potential PET-OMat, finite-difference Hessian to precondition DFT's steps, 5 runs (77 atoms): 39 to 62 s each on 4 vCPUs, summing to 3.7 min.", "r²SCAN single point, 29 runs (77 atoms, 1 k-point, spin-polarised, charged cell): 45 s to 2.1 min each on 4 vCPUs (AMD EPYC), summing to 27 min.", "Together these used 16 vCPU-hours."]}}